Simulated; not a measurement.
{"formula": "LaTaO4", "space_group": "Cmc2_1", "property": "core-level binding energy in X-ray photoemission", "of": {"line": "O 1s"}, "method": {"name": "HSE06 without the valence electrons' spin–orbit coupling, with a core electron taken out of one atom in a supercell of 72 atoms, and the valence electrons relaxed (ΔSCF)", "program": "dft", "known_error": "In our tests without moments, this calculation in HSE06 missed 25 measured lines of B to Ti by 0.45 eV on average, mostly on the low side."}, "notes": ["The hole leaves the supercell charged. The DFT code adds 0.45 eV for its periodic images, with the electrons' permittivity of 4.6 to 4.9 that it gives in r²SCAN.", "Counted from the valence band's top, an energy tells as much of that top as of the atom's charge, and a spectrum that is counted from the Fermi level would lie higher.", "The sites of O are numbered as the structure lists them, and a value without a site is the mean over its atoms.", "The energies are the calculation's own, with no measured line to set their scale. In the supercell, the DFT code's search for a lower state of the electrons was off. Satellites, vibrations and surfaces are left out.", "The remaining notes are on the crystal's structure and ground state.", "In a wide-gap oxide of Ti, V, Nb, Ta, Mo or W, the gap in r²SCAN is typically 0 to 15% below the measured edge of absorption, by our tests."], "values": {"binding_energy_from_the_valence_band_top_eV": 526.31, "binding_energy_from_the_valence_band_top_by_site_eV": {"O1": 526.55, "O2": 525.96, "O3": 526.33, "O4": 526.39}, "counted_from": "the valence band's top"}, "structure": {"cell": {"a": 3.952, "b": 14.707, "c": 5.649}, "sites": [["La", "4a", 0, 0.1712, 0], ["Ta", "4a", 0, 0.4148, 0.0473], ["O", "4a", 0, 0.0865, 0.5801], ["O", "4a", 0, 0.301, 0.2536], ["O", "4a", 0, 0.3367, 0.7804], ["O", "4a", 0, 0.4692, 0.3901]], "relaxed_in": "r²SCAN", "starting_structure": "a measured one from the Crystallography Open Database"}, "ground_state": {"method": "r²SCAN", "program": "dft", "energy_above_hull_meV_per_atom": 0, "magnetic_order": "none"}, "notes_on_the_results": {"notes": ["The same calculation in plain r²SCAN gives a mean of 527.69 eV. Part of that difference is the core's own, and alike in all of the element's crystals."]}, "run_times": {"this_property": ["HSE06 single point (12 atoms, 24 k-points): 13 s on 16 vCPUs (AMD EPYC).", "r²SCAN DFPT permittivity and Born charges with their ground state (12 atoms, 48 k-points, 48-point k-mesh for the density and further k-points of its own for the field's response): 10 s on 16 vCPUs (AMD EPYC).", "pydefect, image-charge correction: 2 s on 4 vCPUs (AMD EPYC).", "HSE06 ΔSCF core-level binding energy from a ground state and a spin-polarised core-hole run, 4 runs (72 atoms, 4 k-points): 35 to 42 min each on 16 vCPUs (AMD EPYC), summing to 2.5 h.", "r²SCAN single point (12 atoms, 24 k-points): 9 s on 4 vCPUs (AMD EPYC).", "r²SCAN ΔSCF core-level binding energy from a ground state and a spin-polarised core-hole run, 4 runs (72 atoms, 4 k-points): 61 s to 2.8 min each on 16 vCPUs (AMD EPYC), summing to 6.2 min.", "Together these used 41 vCPU-hours."]}}